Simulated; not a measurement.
{"formula": "In3GaAs4", "space_group": "P-43m", "property": "phonon-limited carrier mobility", "of": {"carriers": "electrons"}, "method": {"name": "An attempt at the Boltzmann equation with all phonons and electron–phonon matrix elements in PBEsol at the structure given", "program": "ABINIT 10.8.3"}, "caution": "Some of these results are doubtful; see the notes after them.", "values": {"drift_mobility_300K_cm2_per_V_s": null}, "structure": {"cell": {"a": 5.973}, "sites": [["In", "3c", 0, 0.5, 0.5], ["Ga", "1a", 0, 0, 0], ["As", "4e", 0.2395, 0.2395, 0.2395]], "relaxed_in": "r²SCAN+rVV10", "starting_structure": "an ordered model of a disordered alloy, made by putting other elements into a structure from the Materials Project or the Crystallography Open Database and relaxing it with the learned potential PET-OMat"}, "ground_state": {"method": "r²SCAN+rVV10", "program": "our DFT code", "energy_above_hull_meV_per_atom": 15, "magnetic_order": "none"}, "notes_on_the_results": {"notes": ["No value is given, since we calculate the scattering in PBEsol, in which this crystal's valence and conduction bands overlap or lie under 0.1 eV apart, or else meet once spin–orbit coupling is added.", "The remaining notes are on the crystal's structure and ground state.", "In r²SCAN+rVV10, a gap as narrow as this crystal's is often half the real one, or less."], "on_the_method": {"known_error": "It leaves out defects, dopants, polarons and two-phonon scattering, and our tests, in which ten mobilities came out 0.7 to 3.2 times those measured, had no run that failed a check, as this one did."}}, "run_times": {"this_property": ["ABINIT, PBEsol search for band valleys with its ground state (8 atoms): 3.8 min on 32 vCPUs (Intel Xeon)."]}}